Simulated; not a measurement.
{"material": "amorphous Ti₇₉Pb₂₁ oxide", "family": "optical oxide films and glasses", "design": {"base": "Ti", "second": "Pb", "second_percent": 21, "third": null, "third_percent": 0, "fourth": null, "fourth_percent": 0}, "nominal_atomic_percent": {"O": 64.16, "Pb": 7.53, "Ti": 28.32}, "method": "The learned potential PET-MAD-S 1.6 cooled 6 melts of about 99 atoms (starting temperature 3000 to 3600 K) at 66 to 80 K/ps, with its pressure corrected to DFT's, to 45% of their starting temperature, and then to 300 K in a few ps. r²SCAN+rVV10 then relaxed each glass's atoms and volume at 0 K. Springs kept the hot anions from pairing. So fast a quench leaves more disorder than a real glass has, and the composition may really crystallise or unmix. VASP then calculated the cells in r²SCAN+rVV10 at one k-point, without spin. A learned potential proposes how the ions follow a strain or a field, and directions in which it slides are pinned. That can leave one cell's modulus a fifth too high. The moduli are Voigt's averages, an upper bound. Neighbours are counted within 1.32 times the cation's usual distance to its three nearest anions, and their means are over the cations. The mean bond length averages each kind of bond's median. The formation energy is from the elements' crystals and molecules, with no correction. The electrons' responses are plain r²SCAN's. The spectrum is of independent electrons on a finer mesh, with the empty bands raised by HSE06's shift. Tauc's line is fitted where α is 30,000 to 200,000 per cm, and no gap is given where it ends well below the cells' lowest transitions. The index is at 633 nm, from ε∞ in a finite field, with that spectrum's dispersion.", "check_against_measurements": {"summary": "Against measurements on dense films and bulk glasses of oxides and oxynitrides, this method's mean error, and its root-mean-square error in a change, were: density 1% low and 5% (45 cases); Young's modulus 18% low and 21% (29 cases); index 1% high and 3% (34 cases); dielectric constant κ 3% low and 37% (76 cases); Tauc gap 13% low and 23% (31 cases, and 1 with no value). Over amorphous materials of all sorts, they were 1% high and 2% for 50 bond lengths, and 1% high and 13% for 53 coordination numbers. No formation energy or thermal conductivity was compared.", "properties": {"density": {"bar": "met", "least_change_taken_as_resolved": "12%"}, "Young's modulus": {"bar": "missed, with an error in a change of 21% (23% among films), against a bar of 11% and 64% for predicting no change", "least_change_taken_as_resolved": "26%"}, "refractive index": {"bar": "missed, with an error in a change of 4.1% among films, against a bar of 3.5% and 19% for predicting no change", "least_change_taken_as_resolved": "7%"}, "dielectric constant κ": {"bar": "missed, with an error in a change of 37% (45% among films), against a bar of 15% and 90% for predicting no change", "least_change_taken_as_resolved": "57%"}, "Tauc gap": {"bar": "missed, with an error in a change of 23%, against a bar of 9% and 39% for predicting no change", "least_change_taken_as_resolved": "26%"}, "mean bond length": {"bar": "missed, with an error in a change of 2.7% among films, against a bar of 2% and 22% for predicting no change", "least_change_taken_as_resolved": "4%"}, "mean coordination number": {"bar": "missed, with an error in a change of 13% (15% among films), against a bar of 10% and 69% for predicting no change", "least_change_taken_as_resolved": "17%"}}}, "density_g_per_cm3": {"mean": 5.117, "standard_error": 0.033, "cells": 6}, "youngs_modulus_gpa": {"mean": 92.76, "standard_error": 3.312, "cells": 5}, "refractive_index": {"mean": 2.404, "standard_error": 0.006, "cells": 4}, "static_dielectric_constant": {"mean": 30.368, "standard_error": 0.942, "cells": 4}, "tauc_gap_ev": {"mean": 3.764, "standard_error": 0.022, "cells": 4}, "mean_coordination": {"mean": 5.761, "standard_error": 0.033, "cells": 6}, "mean_bond_length_angstrom": {"mean": 2.099, "standard_error": 0.005, "cells": 6}, "formation_energy_ev_per_atom": {"mean": -3.016, "standard_error": 0.011, "cells": 6}, "neighbours": {"O": {"Pb": {"number": 0.814, "median_distance_angstrom": 2.618}, "Ti": {"number": 2.407, "median_distance_angstrom": 1.923}}, "Pb": {"O": {"number": 6.889, "median_distance_angstrom": 2.618}}, "Ti": {"O": {"number": 5.458, "median_distance_angstrom": 1.923}}}, "spectrum": {"note": "Near and below the gap it includes the defect states that so fast a quench leaves.", "photon_energy_ev": [2.8, 3.3, 3.8, 4.3, 4.8, 5.3, 5.8, 6.3, 6.8], "epsilon_2": [0.0, 0.0, 0.096, 1.027, 3.613, 6.212, 7.014, 6.779, 6.416]}, "notes_on_the_results": {"remarks": ["Cell 2 gave no elastic constants. They came out unstable, which this method's noise can cause.", "HSE06's highest filled and lowest empty levels at Γ, which may be a defect's, lie 3.72, 3.82, 3.82, 3.54 eV apart in the cells. It puts the six levels on each side of the gap 1.00 eV further apart, on average, than r²SCAN does.", "Tauc's line is fitted to the cells' mean r²SCAN spectrum of independent electrons, raised by that much, where α is 30,000 to 200,000 cm⁻¹. α first reaches 10,000 cm⁻¹ at 3.90 eV and 100,000 cm⁻¹ at 4.40 eV.", "The cells' own indices are 2.394, 2.395, 2.410, 2.419, and those cells' mean density is 5.132 g/cm³."]}, "run_times": ["melt and quench on the learned potential PET-MAD-S 1.6 (with VASP's single points, to correct its pressure), 6 runs (98 to 100 atoms): 5,068 to 8,589 s each on 4 vCPUs (AMD EPYC).", "r²SCAN+rVV10 relaxation in VASP, 6 runs (98 to 100 atoms): 450 to 8,115 s each on 16 vCPUs (AMD EPYC, Intel Xeon).", "r²SCAN response to a field in VASP, 4 runs (98 to 100 atoms): 913 to 2,374 s each on 16 vCPUs (AMD EPYC, Intel Xeon).", "r²SCAN response to a field in VASP (again, by damped steps, as the Born charges had missed their sum rule), 4 runs (98 to 100 atoms): 1,455 to 3,698 s each on 16 vCPUs (AMD EPYC, Intel Xeon).", "r²SCAN+rVV10 force constants in VASP, 4 runs (98 to 100 atoms): 1,019 to 1,418 s each on 16 vCPUs (AMD EPYC, Intel Xeon).", "r²SCAN+rVV10 elastic constants in VASP, 5 runs (98 to 100 atoms): 1,199 to 2,911 s each on 16 vCPUs (AMD EPYC).", "HSE06 levels in VASP, 4 runs (98 to 100 atoms): 253 to 698 s each on 16 vCPUs (AMD EPYC, Intel Xeon).", "r²SCAN optical spectrum in VASP, 4 runs (98 to 100 atoms): 583 to 1,404 s each on 16 vCPUs (AMD EPYC).", "r²SCAN+rVV10 elastic constants in VASP, with no result: 2,023 s on 16 vCPUs (AMD EPYC)."]}